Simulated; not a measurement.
{"series": "A metal's adatom takes a ligand from the terrace and desorbs (the metal and its face: Ru on RuAl(110); the atoms of that element that it already has: 1; its other ligands, which are O atoms: 0; the atoms of that element on the cell's terrace: 4)", "what_changes": "the element that it takes", "about": "These values are gathered from the members' own records, and the series may have further members that aren't given here. A pair of members is compared in the methods that have both. The methods disagree on it if two put it in opposite orders, each by more than any stated margin, and it's otherwise too close to tell if one is within that margin. Signs are counted likewise. A percentage is null where the mean size is within the margin. Agreement between methods doesn't show that they're right.", "quantities": [{"quantity": "the barrier to the ligand's uptake, from the lowest earlier minimum, in eV"}, {"quantity": "the reaction energy of the ligand's uptake, to the lowest adsorbed product found, in eV"}, {"quantity": "the desorption energy of the lowest adsorbed product found, in eV"}, {"quantity": "the reaction energy, to the product in the gas, in eV", "methods_and_checks": ["Plane-wave PAW DFT on slabs in the DFT code, with no zero-point terms. A learned potential proposed the structures, r²SCAN+rVV10 converged them, and any other method is a single point on those. This sort of step hasn't been checked against measurements. In a related check of 14 measured bonds of H, O, Cl and I atoms to metals, r²SCAN+rVV10 overbound by a mean 12% (28% in the four with a halogen), where RPBE erred by 5%. RPBE has no dispersion term, so can put a state that dispersion binds, as it does a large adsorbed molecule, far too high. The methods' agreement is therefore also counted without it."], "agreement": {"margin": 0.03, "all methods but RPBE": {"on_each_pair's_order": {"agree": 3, "disagree": 0}}, "all methods": {"on_each_pair's_order": {"agree": 0, "disagree": 3}}, "rev-vdW-DF2 against r²SCAN+rVV10": {"on_each_pair's_order": {"agree": 3, "disagree": 0}, "mean_difference": 0.327, "mean_absolute_difference_as_percent_of_the_mean_size": 6.9}, "RPBE against r²SCAN+rVV10": {"on_each_pair's_order": {"agree": 0, "disagree": 3}, "mean_difference": -1.21, "mean_absolute_difference_as_percent_of_the_mean_size": 25.7}}}]}